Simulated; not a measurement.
{"formula": "BeSiAs2", "space_group": "I-42d", "property": "point defect", "of": {"defect": "interstitial Si"}, "method": {"name": "HSE06 supercell at one k-point, with the atoms held where r²SCAN left them after a search in PBEsol, and corrected for its size", "program": "VASP 6.6.1, with our DFT code for the band gap and the permittivities, and pydefect 0.10.1 for the correction", "known_error": "This sort of defect wasn't checked systematically, but donors' levels deeper than 0.1 eV were 0.3 eV from measured ones on average, and anion vacancies' 0.5 eV."}, "notes": ["Charges from +4 to −2 were calculated, in a supercell of 48 atoms whose images lie 10.0 Å apart. There, at one mean-value k-point, away from Γ, VASP relaxed 27 defect structures with PBEsol, and then, with r²SCAN, the best at each charge that the defect held. A relaxation stops, often at its first step in the second functional, once it is predicted to gain under 4 meV more in the first or 8 meV in the second, and that gain is counted. One that runs out of steps may have up to 50 meV left. The size correction (after Kumagai and Oba) uses a static permittivity of 10.5 to 10.8 by axis.", "Each charge's spin was chosen in PBEsol, at a k-point that splits degenerate levels, so a higher one may be the true one. Only its likeliest places were calculated, so a lower one may have been missed. Only the nearest neighbours are listed, so longer bonds may be left out.", "The remaining notes are on the crystal's structure and ground state.", "The gap in r²SCAN is typically 20 to 30% too narrow, by our tests."], "caution": "Some of these results are doubtful; see the notes after them.", "values": {"host_band_gap_eV": 1.66, "stable_charges": [2, 0, -1], "transition_levels": [{"charges": "+2/0", "above_valence_band_eV": 0.87, "below_conduction_band_eV": 0.79}, {"charges": "0/-1", "above_valence_band_eV": 1.62, "below_conduction_band_eV": 0.04}]}, "structure": {"cell": {"a": 5.334, "c": 10.646}, "sites": [["Be", "4a", 0, 0, 0], ["Si", "4b", 0, 0, 0.5], ["As", "8d", 0.2331, 0.25, 0.125]], "relaxed_in": "r²SCAN", "starting_structure": "a calculated one from the Materials Project"}, "ground_state": {"method": "r²SCAN", "program": "our DFT code", "energy_above_hull_meV_per_atom": 0, "magnetic_order": "none"}, "notes_on_the_results": {"notes": ["VASP then ran HSE06 on five of the defect's structures and on the perfect cell, with the atoms held. Those are the states that were stable in r²SCAN or might become so, and the hybrid hasn't tested any other charge. The valence-band top is the perfect cell's highest level, moved by r²SCAN's step from its k-point to the true top, and the gap of 1.7 eV is HSE06's by our DFT code.", "As the Fermi level rises through the gap, the defect's charge goes from +2 to 0, then −1. (+2/0) lies 0.87 eV above the valence-band top and 0.79 eV below the conduction-band bottom. It takes more than one electron at once (negative U), and there the charge +1 lies 0.18 eV higher. (0/−1) lies 1.62 eV above the valence-band top and 0.04 eV below the conduction-band bottom.", "Counting from the valence-band top, the study from r²SCAN's energies, in the same gap, has (+2/0) at 0.84 eV; (0/−1) at 1.52 eV.", "At a charge of +2, it has 2 Be at 2.30 Å, 5 As at 2.46 to 2.76 Å and 2 Si at 2.54 Å. At a charge of 0, it has 2 Si at 2.22 to 2.67 Å, 1 As at 2.33 Å and 2 Be at 2.45 to 2.70 Å, and one Si atom has moved 0.7 Å away from it. At a charge of −1, with one unpaired electron and 38% of the atoms' spin on one Si, it has 2 Si at 2.22 to 2.57 Å, 1 As at 2.31 Å and 2 Be at 2.40 to 2.67 Å.", "The level (0/−1) lies so near the conduction-band bottom that the charge −1 may not be stable."]}, "run_times": {"this_property": ["Our DFT code, r²SCAN single point (8 atoms, 75 k-points): 7 s on 4 vCPUs (AMD EPYC).", "Our DFT code, HSE06 single point with band energies (8 atoms, 5×5×5 k-mesh, bands at 2 k-points): 38 s on 16 vCPUs (AMD EPYC).", "Our DFT code, r²SCAN single point with band energies (8 atoms, 147 k-points, bands at 4 k-points): 8 s on 4 vCPUs (AMD EPYC).", "Our DFT code, r²SCAN DFPT Γ-point phonons, permittivity and Born charges with their ground state (8 atoms, 147 k-points, further k-points of its own for the field's response): 25 s on 16 vCPUs (AMD EPYC).", "pydefect, finite-size charge corrections, 31 runs: 2 to 3 s each on 4 vCPUs (Intel Xeon), summing to 63 s.", "Its runs, timed or not, include those on the perfect crystal, and the semilocal search for the defect's structures."]}}